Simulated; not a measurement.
{"formula": "Pb3P2S8", "space_group": "P2_13", "property": "band gap", "method": {"name": "HSE06, without phonons or spin–orbit coupling, but for the values that name the coupling", "program": "dft", "known_error": "In our tests on 56 compounds of Tl, Pb or Bi, HSE06 without spin–orbit coupling missed the measured gap by 0.5 eV on average, and was usually too wide."}, "notes": ["HSE06's band edges were sought on its k-mesh, at points where the ground state's bands lie at or near their edges, and where its own levels pointed to a narrower gap. So a place that symmetry doesn't fix is usually taken from those bands, and is only rough.", "The change that spin–orbit coupling makes to the gap is from HSE06 made self-consistent with it.", "HSE06's band edges weren't searched for again with the coupling, so its gap with that may really be narrower.", "In our tests on 16 gaps under 4 eV, HSE06 with the coupling was 0.2 eV narrower than measured on average, and it can be 1 eV narrower in an ionic crystal.", "Coordinates of k are in the reciprocal axes of the conventional cell."], "caution": "The crystal's structure or ground state is in some doubt; see the notes after the results.", "structure": {"cell": {"a": 10.931}, "sites": [["Pb", "12b", 0.0071, 0.2753, 0.8878], ["P", "4a", 0.4014, 0.4014, 0.4014], ["P", "4a", 0.6765, 0.6765, 0.6765], ["S", "4a", 0.2936, 0.2936, 0.2936], ["S", "4a", 0.7864, 0.7864, 0.7864], ["S", "12b", 0.0081, 0.745, 0.342], ["S", "12b", 0.0197, 0.701, 0.0377]], "relaxed_in": "r²SCAN+rVV10", "starting_structure": "a calculated one from the Materials Project"}, "values": {"band_gap_eV": 3.0, "gap_type": "indirect, but nearly direct", "valence_top_at": "near k = (0.22, 0.22, 0.22)", "conduction_bottom_at": "near k = (0.22, 0, 0)", "least_direct_gap_eV": 3.03, "least_direct_gap_at": "near k = (0.28, 0.06, 0.06)", "band_gap_with_spin_orbit_eV": 2.55, "gap_type_with_spin_orbit": "indirect", "least_direct_gap_with_spin_orbit_eV": 2.59}, "measured": ["Measured: band gap 2.4 eV (cubic, indirect).", "Measured: smallest direct gap 2.6 eV (cubic)."], "ground_state": {"method": "r²SCAN+rVV10", "program": "dft", "energy_above_hull_meV_per_atom": 0, "band_gap_eV": 2.47, "band_gap_with_spin_orbit_eV": 2.07, "magnetic_order": "none"}, "notes_on_the_results": {"notes": ["At their nearest, the two edges' k-points lie 0.18 Å⁻¹ apart.", "The remaining notes are on the crystal's structure and ground state.", "The ground state's band edges weren't searched for again with spin–orbit coupling, so its gap with that may be too wide."]}, "run_times": {"this_property": ["HSE06 single point with band energies, 2 runs (52 atoms, 4 k-points): 58 s (bands at 4 k-points) and 63 s (bands at 5 k-points) on 32 vCPUs (AMD EPYC).", "HSE06+SOC single point with band energies (52 atoms, 4 k-points, bands at 4 k-points): 8.7 min on 32 vCPUs (AMD EPYC).", "Together these used 5.7 vCPU-hours."]}}